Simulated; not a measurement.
{"material": "amorphous Si₅₂Al₂₀Na₁₆B₁₂ oxide", "nominal_atomic_percent": {"Al": 7.69, "B": 4.62, "Na": 6.15, "O": 61.54, "Si": 20.0}, "how_its_cells_were_made": "The learned potential PET-MAD-S 1.6 cooled 6 melts of about 100 atoms (starting temperature 4000 to 4500 K) at 110 to 120 K/ps, with its pressure corrected to DFT's, to 45% of their starting temperature, and then to 300 K in a few ps. VASP, in r²SCAN+rVV10 without spin, then relaxed each glass's atoms and volume at 0 K. Springs kept the hot anions from pairing. So fast a quench leaves more disorder than a real glass has, and the composition may really crystallise or unmix.", "cells": 6, "density": {"method": "The volume that VASP's r²SCAN+rVV10 gave after the learned potential's quench.", "known_error": "It was 4% from the measured density (root mean square) in 45 oxide glasses and dense films.", "g_per_cm3": 2.26}, "thermal_conductivity": {"method": "Calculated by the harmonic theory of Allen and Feldman, in r²SCAN+rVV10 without spin, by our plane-wave PAW DFT code. That relaxed each cell's atoms again at its volume, to 0.003 eV/Å, and found its force constants by perturbation theory, at 500 eV and Γ. They were interpolated to 4×4×4 wavevectors, with the long-ranged forces of the Born charges. A mode's diffusivity sums its couplings to the others by the heat flux, and we gave that sum's delta function a Gaussian's standard deviation of 1.4 to 1.5 meV, which is four spacings of the lower half of the modes. The modes have Bose–Einstein statistics, and the structure is frozen at every temperature. Anharmonicity, the long free paths of sound waves, any electrons' heat and a film's interfaces are left out.", "known_error": "It usually reads low, and it failed its check on films. For about 55 bulk oxide glasses at room temperature, it gave a median 0.8 of the measured value, and 0.65 to 1.1 for eight in ten. About a quarter of those were measured as diffusivities, which we multiplied by our own heat capacities. For 19 oxide and nitride films the median was 0.8 too, but that range was 0.5 to 1.6, and it predicted the changes between one laboratory's films no better than assuming none. In–Zn and In–Ga–Zn oxides read 0.45 to 0.75, and no oxide of Hf or Zr could be checked. Other temperatures are nearly unchecked, and the cold values can be much lower still, as Si₃N₄'s was at 100 K.", "numerical_tests": "In tests on three to fourteen oxide cells each, other k-points, a higher cutoff or HSE06 moved the value at 300 K by under 2%. Twice the atoms moved Al₂O₃'s by 2%, and SiO₂'s by −1 ± 8%. VASP's force constants, with our own sum, agreed within 3% in two cells.", "cautions": ["Some of these results are doubtful; see the notes after them."], "at_300_k_w_per_m_k": 0.793, "its_standard_error_over_the_cells": 0.03, "by_cell_at_300_k_w_per_m_k": {"1": 0.79, "2": 0.68, "3": 0.824, "4": 0.897, "5": 0.826, "6": 0.743}, "thermal_diffusivity_at_300_k_mm2_per_s": 0.445, "by_temperature_w_per_m_k": {"100 K": 0.408, "150 K": 0.559, "200 K": 0.663, "250 K": 0.737, "300 K": 0.793, "400 K": 0.869, "500 K": 0.917, "600 K": 0.948}, "notes_on_the_results": {"cautions": ["In cells 2 and 4, some interpolated modes away from Γ are imaginary, and are left out."]}}, "minimum_thermal_conductivity": {"method": "Cahill and Pohl's formula, for comparison, with the speeds of sound from Voigt's averages of VASP's r²SCAN+rVV10 elastic constants. For those a learned potential proposed how the ions follow a strain.", "known_error": "For about 75 oxides and nitrides, the value at 300 K was a median 1.0 times the measured one, and 0.7 to 1.6 for eight in ten. Such cells' Young's moduli average about a fifth under the measured ones, so the speeds are probably a tenth low.", "longitudinal_and_transverse_speeds_km_per_s": [5.24, 3.1], "at_300_k_w_per_m_k": 0.96, "at_high_temperature_w_per_m_k": 1.1}, "thermodynamics": {"method": "Our harmonic sums over the same r²SCAN+rVV10 modes of our DFT code, at constant volume.", "known_error": "They weren't checked against measurements. They leave out anharmonicity, expansion, the glass transition and the configurational entropy.", "heat_capacity_j_per_g_k": {"100 K": 0.308, "150 K": 0.463, "200 K": 0.592, "250 K": 0.699, "300 K": 0.789, "400 K": 0.925, "500 K": 1.02, "600 K": 1.08}, "vibrational_entropy_at_300_k_j_per_k_and_mole_of_atoms": 15.6, "zero_point_energy_mev_per_atom": 99.3}, "vibrations": {"method": "Our sums over the same harmonic r²SCAN+rVV10 modes and Allen–Feldman diffusivities of our DFT code, with the cells pooled. A participation ratio is 1 where all atoms share a mode's energy equally.", "known_error": "They weren't checked against measurements. In four cells of various glasses, VASP's wavenumbers agreed within about 5 cm⁻¹ (root mean square). So small a cell describes the lowest band poorly, and overstates a localised mode's participation ratio.", "columns": ["per cent of the modes", "their mean diffusivity in mm²/s", "per cent of the conductivity at 300 K", "their mean participation ratio at Γ", "per cent of the infrared intensity at Γ, by the Born charges of every cell"], "by_wavenumber_per_cm": {"0 to 100": [7.6, 0.724, 19.9, 0.29, 0.5], "100 to 200": [13.5, 0.589, 27.9, 0.36, 1.2], "200 to 300": [12.3, 0.503, 20.2, 0.43, 1.6], "300 to 400": [12.1, 0.399, 14.0, 0.45, 4.6], "400 to 500": [10.0, 0.303, 7.7, 0.43, 7.7], "500 to 600": [5.8, 0.257, 3.1, 0.33, 3.4], "600 to 700": [6.4, 0.26, 2.9, 0.29, 4.9], "700 to 800": [7.7, 0.21, 2.2, 0.28, 7.4], "800 to 900": [4.5, 0.106, 0.5, 0.16, 6.7], "900 to 1000": [3.9, 0.066, 0.2, 0.08, 11.4], "1000 to 1100": [7.3, 0.182, 0.8, 0.16, 25.3], "1100 to 1200": [5.3, 0.211, 0.5, 0.14, 12.8], "1200 to 1300": [1.4, 0.151, 0.1, 0.06, 3.1], "1300 to 1400": [1.0, 0.117, 0.0, 0.04, 4.5], "1400 to 1500": [0.9, 0.088, 0.0, 0.03, 4.2], "1500 to 1600": [0.2, 0.034, 0.0, 0.02, 0.8]}}, "dielectric_response": {"method": "Perturbation theory in r²SCAN+rVV10 by our DFT code, on a shifted 2×2×2 mesh, with the ions' part from the harmonic modes at Γ. One soft mode can dominate that part in a cell, so these are medians over every cell.", "known_error": "These weren't themselves checked against measurements. In 356 oxide cells both constants were a median 2% above those of a method in VASP, whose static constant erred by about 25% against measured oxides. That one was 1.6 to 1.8 times too high for five of nine films with much La or Zr, and only 0.4 to 0.6 of the four highest measured constants, those of Nb₂O₅, SrTa₂O₆, LaLuO₃ and a bismuth borate.", "electronic_dielectric_constant": 2.18, "static_dielectric_constant": 5.17, "mean_born_charges_e": {"Al": 2.59, "B": 2.11, "Na": 1.1, "O": -1.6, "Si": 3.1}}, "run_times": ["r²SCAN+rVV10 relaxation, perturbation theory with a field and Allen–Feldman sums in our DFT code, 6 runs (99 to 103 atoms): 407 to 619 s each on 16 vCPUs (AMD EPYC)."]}